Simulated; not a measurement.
{"material": "RuAl(110) on IrO₂(110) (rutile structure)", "family": "metal films on ceramics with which they would react", "design": {"metal": "RuAl(110)", "substrate": "IrO2(110)"}, "interface": "RuAl(110) on IrO₂(110) (rutile structure)", "metal_structure": "caesium chloride", "model": "A clean film on a clean face, at 0 K. It is strained to a common cell with at least six of its atoms to a layer, and never to a smaller one or a multiple of that, even where the two lattices match, so it usually meets the face at many different sites. The work of adhesion is the work to part them, or twice the metal's surface energy if that is less. The contact angle follows from it by the Young–Dupré equation.", "method": "r²SCAN+rVV10 with PAW at 450 eV, in the DFT code. The learned potential PET-MAD searched for the face's reconstruction and the film's placing, and DFT relaxed the lowest that it found, with the ceramic's lower half held and the film's outer layers rigid. There is no dipole correction. Each material's crystal and surface energy, and an insulator's band edges, were calculated once beforehand, and aren't among this design's timed runs.", "check_against_measurements": {"summary": "This method failed its check. On 45 pairs that would react, changes in the work of adhesion were 1.3 J/m² from those of liquid drops, mostly read at second hand, where 0.45 was allowed and predicting none gives 0.94. Under half of the large changes had the right sign. The drops' works were divided by 0.78, for temperature. A real drop lies on the products of its reaction, while this film lies on the unreacted crystal. The angle was not scored, and the height and any barrier are unchecked.", "properties": {}}, "known_limit": "There is no Hubbard U, and no spin unless the metal is a magnet, so the oxide's metal ions at the cut face may be poorly described.", "warnings": ["The film is perfectly ordered, and none of its elements is let gather at a face. Its contact angle is only formal."], "work_of_adhesion_J_per_m2": 2.94, "work_to_part_J_per_m2": 2.94, "work_to_part_before_sides_relax_J_per_m2": 3.92, "work_to_part_by_PET_MAD_J_per_m2": 2.56, "contact_angle_degrees": 85, "metal_surface_energy_J_per_m2": 2.7, "ceramic_surface_energy_mean_of_both_faces_J_per_m2": 2.08, "first_layer_above_highest_ceramic_atom_angstrom": 1.31, "first_layer_to_nearest_ceramic_atom": {"Al–O": {"least_angstrom": 1.77, "mean_angstrom": 2.08}, "Al–Ir": {"least_angstrom": 2.7, "mean_angstrom": 2.96}, "Ru–O": {"least_angstrom": 2.06, "mean_angstrom": 2.41}, "Ru–Ir": {"least_angstrom": 2.57, "mean_angstrom": 2.79}}, "in_the_top_angstrom_of_a_cell_of_the_bare_face": "1 O", "area_angstrom2": 60.0, "film_principal_strains": [0.0077, -0.0507], "angle_as_laid_between_film_shortest_in_plane_bond_and_face_shortest_repeat_degrees": 29.8, "k_mesh": [4, 3, 1], "crystals": ["IrO₂ is indexed in P42/mnm, with a = 4.473 Å, c = 3.159 Å, as DFT relaxed it. It started from the Crystallography Open Database's entry 2101854, which PET-MAD relaxed first.", "RuAl is indexed in Pm-3m, with a = 2.977 Å, as DFT relaxed it. It started from the Crystallography Open Database's entry 1527371, which PET-MAD relaxed first."], "structure_relaxed_by_PET_MAD": {"cell_angstrom": [[-6.326, 3.159, 0.0], [-6.326, -6.318, 0.0], [0.0, 0.0, 27.586]], "elements": ["O", "O", "O", "O", "O", "O", "O", "O", "O", "Ir", "Ir", "Ir", "Ir", "Ir", "Ir", "O", "O", "O", "O", "O", "O", "O", "O", "O", "O", "O", "O", "Ir", "Ir", "Ir", "Ir", "Ir", "Ir", "O", "O", "O", "O", "O", "O", "O", "O", "O", "O", "O", "O", "Ir", "Ir", "Ir", "Ir", "Ir", "Ir", "O", "O", "O", "Al", "Al", "Al", "Al", "Al", "Ru", "Ru", "Ru", "Ru", "Ru", "Al", "Al", "Al", "Al", "Al", "Ru", "Ru", "Ru", "Ru", "Ru", "Al", "Al", "Al", "Al", "Al", "Ru", "Ru", "Ru", "Ru", "Ru", "Al", "Al", "Al", "Al", "Al", "Ru", "Ru", "Ru", "Ru", "Ru"], "positions_angstrom": [[-9.486, -3.158, 5.5], [-3.16, 0.001, 5.5], [-9.486, 0.001, 5.5], [-5.11, -4.738, 6.649], [-5.11, 1.58, 6.649], [-5.11, -1.579, 6.649], [-7.527, -1.579, 6.635], [-7.527, -4.738, 6.635], [-7.527, 1.58, 6.635], [-6.318, -3.158, 6.73], [-12.644, -3.158, 6.73], [-6.318, 0.001, 6.73], [-9.482, -1.579, 6.664], [-9.482, -4.738, 6.664], [-3.156, -1.579, 6.664], [-9.482, -3.159, 7.898], [-3.156, 0.0, 7.898], [-9.482, 0.0, 7.898], [-6.364, -3.159, 8.64], [-0.038, -0.0, 8.64], [-6.364, -0.0, 8.64], [-8.279, -1.58, 9.856], [-8.279, -4.739, 9.856], [-1.953, -1.58, 9.856], [-10.699, -1.58, 9.856], [-4.373, 1.58, 9.856], [-4.373, -1.58, 9.856], [-9.489, -3.159, 9.856], [-3.163, 0.0, 9.856], [-3.163, -3.159, 9.856], [-6.326, -1.58, 9.856], [-6.326, -4.739, 9.856], [-6.326, 1.58, 9.856], [-6.33, -3.13, 11.117], [-12.596, -3.162, 11.063], [-6.312, -0.03, 11.112], [-9.531, -3.12, 11.832], [-3.152, 0.016, 11.778], [-3.199, -3.189, 11.816], [-5.186, -4.746, 13.055], [-5.125, 1.578, 13.116], [-5.091, -1.564, 13.434], [-7.601, -1.568, 13.5], [-7.543, -4.728, 12.919], [-7.524, 1.56, 12.903], [-6.354, -3.174, 13.288], [-0.044, -0.008, 13.107], [-6.344, 0.019, 13.214], [-9.575, -1.568, 13.082], [-3.16, 1.586, 12.993], [-3.131, -1.565, 12.953], [-9.821, -3.226, 14.335], [-2.883, -0.023, 14.224], [-3.189, -3.021, 14.374], [-7.318, -1.778, 15.537], [-11.189, -3.664, 15.648], [-14.824, -5.562, 15.82], [-12.387, -1.161, 15.706], [-9.934, -6.24, 15.857], [-4.846, -2.182, 15.48], [-8.512, -3.955, 15.713], [-12.404, -5.908, 15.656], [-9.867, -1.456, 15.844], [-13.664, -3.294, 15.586], [-11.748, -7.169, 17.8], [-9.2, -2.75, 17.866], [-13.02, -4.609, 17.819], [-10.49, -0.2, 17.874], [-7.946, -5.275, 17.86], [-6.68, -3.041, 17.817], [-10.489, -4.929, 17.832], [-7.928, -0.536, 17.845], [-11.744, -2.428, 17.834], [-15.559, -4.329, 17.835], [-7.316, -1.789, 19.98], [-11.112, -3.685, 19.98], [-14.908, -5.58, 19.98], [-12.377, -1.158, 19.98], [-9.847, -6.212, 19.98], [-4.786, -2.105, 19.98], [-8.582, -4.001, 19.98], [-12.377, -5.896, 19.98], [-9.847, -1.474, 19.98], [-13.642, -3.369, 19.98], [-11.745, -7.16, 22.085], [-9.214, -2.737, 22.085], [-13.01, -4.633, 22.085], [-10.479, -0.21, 22.085], [-7.949, -5.264, 22.085], [-6.684, -3.053, 22.086], [-10.479, -4.948, 22.086], [-7.949, -0.526, 22.086], [-11.745, -2.421, 22.086], [-15.54, -4.317, 22.086]]}, "structure_relaxed_by_DFT": {"cell_angstrom": [[-6.326, 3.159, 0.0], [-6.326, -6.318, 0.0], [0.0, 0.0, 27.586]], "elements": ["O", "O", "O", "O", "O", "O", "O", "O", "O", "Ir", "Ir", "Ir", "Ir", "Ir", "Ir", "O", "O", "O", "O", "O", "O", "O", "O", "O", "O", "O", "O", "Ir", "Ir", "Ir", "Ir", "Ir", "Ir", "O", "O", "O", "O", "O", "O", "O", "O", "O", "O", "O", "O", "Ir", "Ir", "Ir", "Ir", "Ir", "Ir", "O", "O", "O", "Al", "Al", "Al", "Al", "Al", "Ru", "Ru", "Ru", "Ru", "Ru", "Al", "Al", "Al", "Al", "Al", "Ru", "Ru", "Ru", "Ru", "Ru", "Al", "Al", "Al", "Al", "Al", "Ru", "Ru", "Ru", "Ru", "Ru", "Al", "Al", "Al", "Al", "Al", "Ru", "Ru", "Ru", "Ru", "Ru"], "positions_angstrom": [[-9.486, -3.158, 5.5], [-3.16, 0.001, 5.5], [-9.486, 0.001, 5.5], [-5.11, -4.738, 6.649], [-5.11, 1.58, 6.649], [-5.11, -1.579, 6.649], [-7.527, -1.579, 6.635], [-7.527, -4.738, 6.635], [-7.527, 1.58, 6.635], [-6.318, -3.158, 6.73], [-12.644, -3.158, 6.73], [-6.318, 0.001, 6.73], [-9.482, -1.579, 6.664], [-9.482, -4.738, 6.664], [-3.156, -1.579, 6.664], [-9.482, -3.159, 7.898], [-3.156, 0.0, 7.898], [-9.482, 0.0, 7.898], [-6.364, -3.159, 8.64], [-0.038, -0.0, 8.64], [-6.364, -0.0, 8.64], [-8.279, -1.58, 9.856], [-8.279, -4.739, 9.856], [-1.953, -1.58, 9.856], [-10.699, -1.58, 9.856], [-4.373, 1.58, 9.856], [-4.373, -1.58, 9.856], [-9.489, -3.159, 9.856], [-3.163, 0.0, 9.856], [-3.163, -3.159, 9.856], [-6.326, -1.58, 9.856], [-6.326, -4.739, 9.856], [-6.326, 1.58, 9.856], [-6.34, -3.137, 11.116], [-12.628, -3.156, 11.05], [-6.314, -0.028, 11.087], [-9.535, -3.126, 11.818], [-3.111, 0.011, 11.773], [-3.156, -3.178, 11.812], [-5.163, -4.749, 12.969], [-5.123, 1.583, 12.994], [-5.083, -1.56, 13.389], [-7.582, -1.571, 13.473], [-7.542, -4.737, 12.947], [-7.507, 1.573, 12.918], [-6.333, -3.172, 13.237], [-0.016, -0.008, 13.101], [-6.33, 0.031, 13.211], [-9.563, -1.568, 13.041], [-3.168, 1.584, 12.97], [-3.108, -1.558, 12.958], [-9.831, -3.226, 14.324], [-2.953, 0.0, 14.202], [-3.166, -3.052, 14.356], [-7.322, -1.775, 15.427], [-11.213, -3.683, 15.59], [-14.801, -5.555, 15.77], [-12.368, -1.17, 15.655], [-9.938, -6.282, 15.846], [-4.856, -2.196, 15.458], [-8.491, -3.98, 15.694], [-12.401, -5.955, 15.747], [-9.845, -1.473, 15.876], [-13.636, -3.279, 15.631], [-11.719, -7.198, 17.828], [-9.212, -2.766, 17.88], [-13.015, -4.604, 17.839], [-10.499, -0.195, 17.871], [-7.951, -5.282, 17.863], [-6.705, -3.045, 17.759], [-10.491, -4.932, 17.784], [-7.927, -0.556, 17.819], [-11.731, -2.424, 17.806], [-15.537, -4.343, 17.814], [-7.318, -1.796, 19.956], [-11.114, -3.692, 19.956], [-14.91, -5.587, 19.956], [-12.379, -1.164, 19.956], [-9.849, -6.219, 19.956], [-4.788, -2.112, 19.956], [-8.584, -4.008, 19.956], [-12.379, -5.903, 19.956], [-9.849, -1.48, 19.956], [-13.644, -3.376, 19.956], [-11.747, -7.167, 22.061], [-9.216, -2.744, 22.061], [-13.012, -4.64, 22.061], [-10.481, -0.217, 22.061], [-7.951, -5.271, 22.061], [-6.686, -3.06, 22.061], [-10.481, -4.956, 22.061], [-7.951, -0.533, 22.061], [-11.747, -2.428, 22.061], [-15.542, -4.324, 22.061]]}, "notes_on_the_results": {"warnings": ["By PET-MAD's energies of known phases, these two would react, by 1.12 eV an atom. This is their contact before any new phase has grown."]}, "run_times": ["search of a film's placings with PET-MAD (94 atoms): 113 s on 16 vCPUs (AMD EPYC).", "r²SCAN+rVV10 relaxation of a slab, 5 runs (40 to 94 atoms): 50 to 1,001 s each on 16 vCPUs (AMD EPYC, Intel Xeon)."]}